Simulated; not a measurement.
{"material": "amorphous Zr₀.₉Al₀.₁O₁.₉₅ on GaN", "family": "amorphous insulators on GaN and silicon carbide", "design": {"channel": "GaN", "host": "Zr", "guest": "Al", "share": 0.1, "nitrogen": 0}, "what": "one cell of amorphous Zr₀.₉Al₀.₁O₁.₉₅", "formula": "Al4Zr31O68", "method": "Quenched from the melt with the learned potential PET-MAD, which also gave the vibrations, and relaxed with its cell in r²SCAN (our DFT code). The gap with vibrations is from one snapshot, so its difference from the gap at rest is noisy. A gap is at Γ. It passes over one filled level for every 20 anions, and up to as many empty ones that are spread over fewer than ten atoms. The optical permittivity is from r²SCAN in VASP.", "check_against_measurements": {"summary": "Barriers for holes were compared with 18 photoemission values from three groups, mostly of simple oxides on GaN. A change of insulator within one group's values was 0.63 eV off, against 1.03 eV for predicting no change, but among the metal oxides alone it was hardly better than predicting no change. Barriers for electrons failed the same check (1.6 eV off, no better than no change), and oxynitrides, the interface's own dipole and the other properties are unchecked.", "properties": {"barrier for holes": {"bar": "missed, with an error in a change of 0.63 eV, where 0.5 was allowed and predicting no change gives 1.03", "least_change_taken_as_resolved": "0.65 eV"}}, "failed": {"barrier for electrons": "an error in a change of 1.63 eV, against a bar of 0.50 and 1.60 for predicting no change"}}, "known_limit": "Against 12 measured cases on GaN and SiC, ten of this method's conduction edges were within about 0.8 eV, as often high as low. MgO's was about 3 eV too low, and that of an oxide of Al and Ti 1.5 eV too high. So a change in the barrier for electrons between insulators was no better than predicting none.", "caveats": ["By our own rule, a cell is partly crystallised if its cations' strongest Bragg peak is over half a perfect crystal's. Glassy ones have 0.15 to 0.4 of it, and some lie between.", "The hybrid's gaps of these glasses can miss those of real films by about 2 eV either way. Silica's is 9.9 eV against a measured 8.9 (Afanas'ev and Stesmans, 2000), and MgO's barriers on GaN are 2.3 eV for holes and 0.1 for electrons, against a measured 1.2 and 2.8 (Supardan and colleagues, 2019)."], "quench_ps": 13.8, "partly_crystallised": false, "density_g_cm3": 5.071, "optical_permittivity_zz": 4.3, "gap_ev": {"r2scan": 4.213, "hse06": 5.314, "dielectric_dependent_pbe0": 5.915, "dielectric_dependent_pbe0_with_vibrations": 5.648}, "cations": {"Al": {"anions_around": 5.0, "median_bond_angstrom": 1.835}, "Zr": {"anions_around": 6.581, "median_bond_angstrom": 2.148}}, "largest_force_left_ev_angstrom": 0.013, "structure_from_learned_potential": {"lattice_angstrom": [[11.041, 0.0, 0.0], [0.0, 11.041, 0.0], [0.0, 0.0, 11.041]], "sites_fractional": [["O", 0.909, 0.0751, 0.8087], ["O", 0.3718, 0.3865, 0.4482], ["O", 0.6094, 0.5421, 0.5081], ["Zr", 0.6929, 0.1707, 0.3658], ["O", 0.8043, 0.5212, 0.6813], ["O", 0.5491, 0.7881, 0.4238], ["Zr", 0.8979, 0.7529, 0.0267], ["O", 0.5296, 0.0702, 0.3783], ["O", 0.1824, 0.8489, 0.6565], ["Zr", 0.2247, 0.5123, 0.3841], ["O", 0.2468, 0.7065, 0.3153], ["O", 0.9724, 0.5691, 0.9942], ["O", 0.6415, 0.2015, 0.9551], ["Al", 0.3854, 0.0118, 0.33], ["O", 0.7589, 0.6706, 0.9287], ["Zr", 0.4562, 0.2282, 0.0252], ["O", 0.692, 0.4583, 0.0219], ["Zr", 0.4345, 0.6975, 0.3045], ["O", 0.0588, 0.535, 0.2844], ["Zr", 0.202, 0.8702, 0.8762], ["Zr", 0.637, 0.623, 0.0798], ["O", 0.2264, 0.8124, 0.0578], ["Zr", 0.0868, 0.4353, 0.101], ["O", 0.0889, 0.0059, 0.13], ["O", 0.1711, 0.3027, 0.8031], ["Zr", 0.5353, 0.7897, 0.8103], ["O", 0.5033, 0.2912, 0.1868], ["O", 0.9976, 0.1765, 0.2746], ["O", 0.9796, 0.2718, 0.6904], ["O", 0.4948, 0.7455, 0.1333], ["Zr", 0.9747, 0.3474, 0.3505], ["O", 0.2818, 0.4893, 0.7041], ["Zr", 0.2833, 0.17, 0.7655], ["O", 0.4275, 0.8714, 0.6865], ["Zr", 0.1679, 0.9789, 0.5294], ["O", 0.0147, 0.7917, 0.3958], ["O", 0.2425, 0.1342, 0.5878], ["Zr", 0.0065, 0.2168, 0.8771], ["Al", 0.3838, 0.8431, 0.0731], ["O", 0.1609, 0.9849, 0.3493], ["Al", 0.6505, 0.6993, 0.514], ["Zr", 0.4547, 0.4718, 0.6105], ["Zr", 0.7665, 0.3045, 0.0959], ["Zr", 0.5258, 0.4147, 0.3102], ["O", 0.8808, 0.348, 0.9127], ["Zr", 0.8496, 0.1357, 0.6392], ["O", 0.32, 0.1309, 0.0847], ["O", 0.5087, 0.1094, 0.6124], ["Zr", 0.1057, 0.4193, 0.66], ["Zr", 0.3638, 0.5369, 0.8781], ["Zr", 0.9133, 0.0465, 0.1658], ["Zr", 0.274, 0.6876, 0.6326], ["O", 0.0087, 0.7485, 0.1713], ["O", 0.7945, 0.7265, 0.452], ["O", 0.7089, 0.346, 0.2773], ["O", 0.3904, 0.8725, 0.9173], ["O", 0.401, 0.292, 0.6626], ["O", 0.4451, 0.6321, 0.7159], ["O", 0.3631, 0.9024, 0.2223], ["O", 0.0234, 0.5332, 0.7767], ["O", 0.8778, 0.1593, 0.0218], ["O", 0.7366, 0.2777, 0.6633], ["O", 0.1683, 0.0484, 0.8403], ["O", 0.3587, 0.948, 0.4751], ["O", 0.3711, 0.5225, 0.2641], ["O", 0.8702, 0.492, 0.4201], ["Zr", 0.7504, 0.4201, 0.5464], ["O", 0.6429, 0.7968, 0.6429], ["O", 0.5057, 0.6384, 0.9346], ["O", 0.3725, 0.6169, 0.4889], ["O", 0.6372, 0.9005, 0.9081], ["O", 0.8435, 0.2529, 0.4618], ["O", 0.2361, 0.6865, 0.8222], ["O", 0.3155, 0.157, 0.3328], ["O", 0.438, 0.1444, 0.8534], ["O", 0.8489, 0.9265, 0.0301], ["O", 0.7396, 0.0304, 0.507], ["O", 0.5803, 0.2998, 0.4633], ["O", 0.7369, 0.1363, 0.1946], ["O", 0.5895, 0.577, 0.2557], ["O", 0.1694, 0.3501, 0.2467], ["Zr", 0.9143, 0.6531, 0.3173], ["Zr", 0.8367, 0.5123, 0.8584], ["O", 0.1463, 0.5858, 0.5478], ["O", 0.2031, 0.5308, 0.984], ["O", 0.1046, 0.2654, 0.0377], ["O", 0.4042, 0.3783, 0.9477], ["Zr", 0.7483, 0.0435, 0.9139], ["O", 0.04, 0.7767, 0.9015], ["Zr", 0.4032, 0.2046, 0.4917], ["Zr", 0.534, 0.9363, 0.555], ["Zr", 0.8713, 0.8966, 0.458], ["Al", 0.097, 0.6203, 0.8932], ["O", 0.695, 0.0758, 0.7431], ["O", 0.8421, 0.9439, 0.2959], ["O", 0.9198, 0.3842, 0.1668], ["O", 0.1076, 0.3707, 0.4782], ["Zr", 0.1793, 0.1629, 0.1973], ["O", 0.9833, 0.0115, 0.5563], ["O", 0.7933, 0.6777, 0.1714], ["Zr", 0.1514, 0.8408, 0.2344], ["Zr", 0.5744, 0.2284, 0.7469], ["O", 0.5734, 0.4167, 0.7345]]}, "structure_after_r2scan": {"lattice_angstrom": [[10.955, -0.216, 0.095], [-0.216, 10.994, 0.111], [0.095, 0.111, 10.947]], "sites_fractional": [["O", 0.9043, 0.0554, 0.8154], ["O", 0.3521, 0.3848, 0.4482], ["O", 0.6203, 0.5504, 0.5144], ["Zr", 0.6812, 0.1571, 0.3877], ["O", 0.8636, 0.493, 0.68], ["O", 0.5553, 0.7831, 0.4196], ["Zr", 0.9072, 0.7651, 0.0384], ["O", 0.5519, 0.0316, 0.3541], ["O", 0.1903, 0.8636, 0.6649], ["Zr", 0.2035, 0.5201, 0.3925], ["O", 0.2306, 0.7005, 0.3196], ["O", 0.9843, 0.5834, 0.0178], ["O", 0.6427, 0.1924, 0.9415], ["Al", 0.3948, 0.0209, 0.3028], ["O", 0.7866, 0.6799, 0.9216], ["Zr", 0.4612, 0.2061, 0.0255], ["O", 0.7118, 0.464, 0.9943], ["Zr", 0.4272, 0.6923, 0.2986], ["O", 0.041, 0.5358, 0.2913], ["Zr", 0.2208, 0.8881, 0.8764], ["Zr", 0.6271, 0.6204, 0.072], ["O", 0.2415, 0.8474, 0.065], ["Zr", 0.0675, 0.4253, 0.0951], ["O", 0.0854, 0.0189, 0.138], ["O", 0.1594, 0.326, 0.8225], ["Zr", 0.531, 0.7793, 0.8043], ["O", 0.3372, 0.2926, 0.1257], ["O", 0.0096, 0.1685, 0.3031], ["O", 0.9838, 0.2582, 0.7061], ["O", 0.5058, 0.7548, 0.1267], ["Zr", 0.9629, 0.3416, 0.3587], ["O", 0.2744, 0.4883, 0.6953], ["Zr", 0.2831, 0.2076, 0.7769], ["O", 0.4267, 0.8513, 0.6664], ["Zr", 0.1677, 0.9814, 0.5278], ["O", 0.0631, 0.8615, 0.4214], ["O", 0.2339, 0.1469, 0.6024], ["Zr", 0.0119, 0.1999, 0.8847], ["Al", 0.4061, 0.8777, 0.0818], ["O", 0.2153, 0.0182, 0.3232], ["Al", 0.6598, 0.7041, 0.5113], ["Zr", 0.4535, 0.476, 0.5896], ["Zr", 0.7602, 0.3041, 0.074], ["Zr", 0.4466, 0.3744, 0.2637], ["O", 0.9252, 0.3642, 0.9403], ["Zr", 0.8478, 0.1263, 0.6497], ["O", 0.4204, 0.0433, 0.119], ["O", 0.5446, 0.1254, 0.582], ["Zr", 0.0805, 0.4338, 0.6747], ["Zr", 0.3569, 0.5172, 0.8726], ["Zr", 0.9135, 0.0615, 0.1739], ["Zr", 0.2778, 0.6924, 0.6386], ["O", 0.9983, 0.7644, 0.2027], ["O", 0.8135, 0.7273, 0.4518], ["O", 0.5755, 0.2985, 0.1433], ["O", 0.4042, 0.8743, 0.9126], ["O", 0.4123, 0.2908, 0.6593], ["O", 0.4485, 0.6189, 0.7137], ["O", 0.3708, 0.8674, 0.256], ["O", 0.0397, 0.5617, 0.7971], ["O", 0.8623, 0.1565, 0.0169], ["O", 0.7513, 0.2709, 0.6994], ["O", 0.1687, 0.071, 0.8579], ["O", 0.3664, 0.9952, 0.4808], ["O", 0.3392, 0.5222, 0.2558], ["O", 0.834, 0.4766, 0.4052], ["Zr", 0.7465, 0.4143, 0.5709], ["O", 0.65, 0.7968, 0.641], ["O", 0.5039, 0.6193, 0.9293], ["O", 0.3708, 0.62, 0.4851], ["O", 0.6434, 0.8715, 0.9128], ["O", 0.8279, 0.2528, 0.4815], ["O", 0.2513, 0.6951, 0.8303], ["O", 0.3629, 0.1868, 0.3176], ["O", 0.4281, 0.1257, 0.8509], ["O", 0.842, 0.9291, 0.0494], ["O", 0.7437, 0.0166, 0.5143], ["O", 0.5688, 0.2988, 0.4119], ["O", 0.7684, 0.1836, 0.23], ["O", 0.5595, 0.5395, 0.2236], ["O", 0.144, 0.3547, 0.2603], ["Zr", 0.8885, 0.6297, 0.3081], ["Zr", 0.8587, 0.5225, 0.8689], ["O", 0.1375, 0.603, 0.5554], ["O", 0.2087, 0.5259, 0.9929], ["O", 0.0995, 0.2487, 0.0539], ["O", 0.4129, 0.3477, 0.8932], ["Zr", 0.7416, 0.0258, 0.9143], ["O", 0.0598, 0.7917, 0.9221], ["Zr", 0.3946, 0.1942, 0.5009], ["Zr", 0.5434, 0.9343, 0.5409], ["Zr", 0.8878, 0.9037, 0.4578], ["Al", 0.115, 0.6368, 0.9161], ["O", 0.6823, 0.0569, 0.7442], ["O", 0.8383, 0.9507, 0.2997], ["O", 0.8992, 0.3837, 0.1788], ["O", 0.0801, 0.3856, 0.4934], ["Zr", 0.1831, 0.1772, 0.2119], ["O", 0.9871, 0.0271, 0.5643], ["O", 0.7834, 0.6678, 0.1673], ["Zr", 0.1633, 0.8534, 0.2412], ["Zr", 0.5767, 0.2213, 0.7488], ["O", 0.5951, 0.4097, 0.6924]]}, "run_times": ["r²SCAN and HSE06 on the channel's crystal in our DFT code (4 atoms): 11 s on 16 vCPUs (Intel Xeon).", "melt, quench and vibrations of the glass with PET-MAD, 6 runs (103 atoms): 2,084 to 2,220 s each on 4 vCPUs (AMD EPYC).", "r²SCAN relaxation of the glass in our DFT code, 6 runs (103 atoms): 127 to 911 s each on 16 vCPUs (AMD EPYC, Intel Xeon).", "levels of the glass in our DFT code, once with HSE06 and twice with dielectric-dependent PBE0, 6 runs (103 atoms): 203 to 425 s each on 16 vCPUs (AMD EPYC, Intel Xeon).", "melt and quench of the insulator on the channel with PET-MAD, 10 runs (286 atoms): 629 to 1,552 s each on 16 vCPUs (AMD EPYC, Intel Xeon).", "r²SCAN relaxation of the stack in our DFT code, 10 runs (376 atoms): 419 to 1,064 s each on 16 vCPUs (AMD EPYC, Intel Xeon)."]}